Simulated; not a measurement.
{"film": "organosilicate glass (SiCOH) with one methyl group to each Si", "guest": "V", "method": "Plane-wave PAW DFT in our DFT code, at Γ, in fixed periodic cells with one added atom of the guest. Many starts were proposed by a learned potential, and r²SCAN found every structure here, with a cutoff of 330 eV, coarse grids and a held total spin. Energies are single points at those structures, with a free spin and the program's search for lower electronic states, in r²SCAN, r²SCAN+rVV10 and PBEsol at 570 eV, and in HSE06 and DD-PBE0 at 510 eV. (The cutoffs are smooth, and the program's warnings quote their upper ends, 10% higher.) Another method may prefer another site, spin or path than r²SCAN's. DD-PBE0 is PBE0 with 1/ε∞ of exact exchange, here 0.47. A full shell with a wide gap was tested for a magnetic state only in r²SCAN. There is no spin–orbit coupling, and no thermal or zero-point term. A cell's highest filled and lowest empty Kohn–Sham levels are given where they lie at the guest, shifted for its images, which can put them outside the gap.", "cells": "The film is modelled by 5 periodic cells, with no surface, which were chosen from 12 for a low energy and a wide gap. Each was built from chosen groups, with no dangling bond, by Wooten, Winer and Weaire's bond switching on our own rough springs, at a chosen 1.3 g/cm³, so its chemistry is assumed, and a deposited film has more defects. The learned potential PET-MAD-S 1.6 then relaxed each, with or without a brief anneal, and kept whichever of 70 or more local disturbances lowered it, and r²SCAN+rVV10 relaxed it to zero stress. This record uses 3 of them.", "check_against_measurements": "We found no measured energy of solution or charge level to check these against. Ten ions' bonds in silica, two silicate glasses and As₂Se₃ were a mean of 3.7% from those in X-ray absorption, and mostly too long, which missed our mark of 3%. The measured ions have compensating charges nearby, which these lack, and six are in a glass of another composition.", "known_errors": "Cells scatter by a median 0.14 eV, and in 10 trials another seed's first search moved the stablest energy by a mean of 0.15 eV (each about 6% of a typical one), and at worst by 0.65 eV. In cells four times as large, 9 energies at charge +1 moved by a mean of 0.02 eV (about 1%), 16 at +2 by 0.10 eV (2%), and 10 at higher charges by 0.25 eV (5%), and at worst by 0.53 eV. About a tenth of charged sites have a potential that is centred away from the guest, and can be further off. VASP's r²SCAN, at the same structures, differed from 21 energies of solution by a mean of 0.04 eV (1.5%). A search twice as hard found a site over 0.1 eV lower for 16 of 81 charges, and ended that much higher for 3. Real films have rarer and deeper sites, and other defects, than a few small cells do, and their density may differ.", "film_alone": {"atoms_in_a_cell": {"Si": 22, "C": 22, "O": 33, "H": 66}, "density_g_per_cm3": 1.5, "r²SCAN_permittivity_at_Γ_as_a_median_of_three_cells": {"static": 3.07, "optical": 2.14}, "gap_at_Γ_eV": {"r²SCAN": 6.06, "r²SCAN+rVV10": 5.91, "PBEsol": 5.47, "HSE06": 6.88, "DD-PBE0": 9.55}}, "definitions": "An energy of solution is that of moving one atom from its own crystal (bcc V, relaxed in each semilocal method on a dense mesh), or from the vacuum, to the lowest site found in a cell. Any electrons go to or from the middle of that method's gap. A real contact sets another Fermi level, and each eV higher adds the charge × 1 eV, so a negative energy needn't mean that the metal dissolves. A charge is the whole cell's, and needn't be the guest's oxidation state. Its images are corrected by Kumagai and Oba's scheme. Charges from 0 to +2 were tried. A learned potential relaxed over 100 starts in a cell, in its voids and its bonds, and at each charge r²SCAN relaxed the lowest few and some others. The guest replaces no atom, so a slow reaction with the film could end lower. A charge has values only if r²SCAN leaves no loose electron, hole or spin in the film in at least half of the cells, though the film's own bonds may take up or give a pair of electrons. A level under 0 or over the gap lies in a band. Two of the film's atoms count as bonded up to 0.33 Å over their covalent radii's sum, unless both are Si, Ge, B or P and they share two or more N, O or C neighbours. A bond is listed as broken or made only if their distance also changes by over 0.5 Å, and a metal's contacts with metals, Si or Ge aren't listed.", "stablest_charge_at_mid-gap": {"r²SCAN": "+1", "r²SCAN+rVV10": "+1", "PBEsol": "+1", "HSE06": "+1", "DD-PBE0": "+2"}, "its_mean_energy_of_solution_eV": {"from_its_crystal": {"r²SCAN": 2.26, "r²SCAN+rVV10": 2.17, "PBEsol": 3.24}, "from_the_free_atom": {"r²SCAN": -2.39, "r²SCAN+rVV10": -2.74, "PBEsol": -2.73, "HSE06": -2.31, "DD-PBE0": -2.66}}, "references'_moments_μB": {"the_free_atom": 5.0}, "mean_charge_levels_over_the_valence_edge_eV": {"r²SCAN": {"+2/+1": 2.36, "+1/0": 3.62}, "r²SCAN+rVV10": {"+2/+1": 2.37, "+1/0": 3.62}, "PBEsol": {"+2/+1": 2.02, "+1/0": 3.36}, "HSE06": {"+2/+1": 3.03, "+1/0": 4.35}, "DD-PBE0": {"+2/+1": 4.82, "+1/0": 6.04}}, "methods_agree_on": {"the_stablest_charge": false, "the_sign_from_its_crystal": true, "the_sign_from_the_free_atom": true}, "by_charge": {"0": {"mean_from_its_crystal_eV": {"r²SCAN": 2.85, "r²SCAN+rVV10": 2.83, "PBEsol": 3.87}, "mean_from_the_free_atom_eV": {"r²SCAN": -1.8, "r²SCAN+rVV10": -2.08, "PBEsol": -2.11, "HSE06": -1.39, "DD-PBE0": -1.34}, "r²SCAN_lowest_sites": {"cell 1": {"from_its_crystal_eV": 2.88, "film's_bonds_changed": {"broken": {"Si–O": 1}}, "neighbours_Å": "O 1.98, O 2.26, O 2.26, O 2.39, Si 2.50", "guest's_Bader_charge_e": 1.32, "cell's_moment_μB": 3.0, "guest's_Hirshfeld_moment_μB": 2.68, "highest_filled_level": {"over_the_film's_valence_edge_eV": 3.85, "share_on_the_guest": 0.84}, "atoms_within_3.6_Å_of_the_guest_xyz": "O -0.35 -1.61 1.10; O 0.70 1.34 1.68; O -1.18 -0.24 -1.92; O -1.77 0.97 1.28; Si 1.88 -1.06 -1.28; Si -0.76 1.57 2.43; Si -1.68 -2.44 1.23; O 1.17 -1.15 -2.83; O 1.94 2.17 -1.51; Si -2.72 0.39 -1.81; Si -3.15 0.03 1.18; Si -0.38 -1.00 -3.20; O -3.39 -0.10 -0.42; Si 2.31 1.57 2.05; O 3.17 1.46 0.70"}, "cell 2": {"from_its_crystal_eV": 2.87, "film's_bonds_changed": {"broken": {"C–H": 1}}, "neighbours_Å": "H 1.72, C 2.20, O 2.33, O 2.37, O 2.40", "guest's_Bader_charge_e": 1.28, "cell's_moment_μB": 3.0, "guest's_Hirshfeld_moment_μB": 2.73, "highest_filled_level": {"over_the_film's_valence_edge_eV": 3.79, "share_on_the_guest": 0.8}, "atoms_within_3.6_Å_of_the_guest_xyz": "H -1.13 -1.02 0.80; C 1.55 0.74 1.38; O -1.35 -0.38 -1.85; O -1.72 1.60 -0.30; O 1.60 -1.76 0.35; H 1.15 1.04 -1.97; H 0.87 2.34 -0.76; H 1.21 0.59 2.40; Si 2.67 -0.57 0.88; H 1.94 1.75 1.27; Si -2.53 0.66 -1.38; C 1.33 2.09 -1.72; H -1.83 -0.13 2.50; Si 1.02 -3.22 0.85; Si -0.84 -1.25 -3.17"}, "cell 3": {"from_its_crystal_eV": 2.8, "film's_bonds_changed": {"broken": {"C–H": 1}}, "neighbours_Å": "H 1.74, C 2.15, O 2.15, O 2.34", "guest's_Bader_charge_e": 1.24, "cell's_moment_μB": 3.0, "guest's_Hirshfeld_moment_μB": 2.8, "highest_filled_level": {"over_the_film's_valence_edge_eV": 3.51, "share_on_the_guest": 0.84}, "lowest_empty_level": {"over_the_film's_valence_edge_eV": 5.08, "share_on_the_guest": 0.81}, "atoms_within_3.6_Å_of_the_guest_xyz": "H 0.18 -1.46 -0.92; C 1.62 -0.02 1.42; O -2.13 0.20 -0.22; O -0.86 1.91 1.04; H 2.22 -0.91 1.24; H 1.25 -0.06 2.45; Si -2.38 1.73 0.42; Si 2.51 1.53 1.18; H -1.23 -0.38 3.00; H 0.34 2.44 -2.29; O 2.89 1.74 -0.40; Si -3.23 -0.83 -0.94; H -0.32 0.25 -3.46; O 1.56 2.81 1.57; Si 0.00 3.07 1.87"}}}, "+1": {"mean_from_its_crystal_eV": {"r²SCAN": 2.26, "r²SCAN+rVV10": 2.17, "PBEsol": 3.24}, "mean_from_the_free_atom_eV": {"r²SCAN": -2.39, "r²SCAN+rVV10": -2.74, "PBEsol": -2.73, "HSE06": -2.31, "DD-PBE0": -2.61}, "r²SCAN_lowest_sites": {"cell 1": {"from_its_crystal_eV": 1.98, "charge_correction_in_that_eV": 0.55, "film's_bonds_changed": "none", "neighbours_Å": "O 2.19, O 2.21, O 2.21, O 2.22", "guest's_Bader_charge_e": 0.95, "cell's_moment_μB": 4.0, "guest's_Hirshfeld_moment_μB": 3.44, "highest_filled_level": {"over_the_film's_valence_edge_eV": 3.04, "share_on_the_guest": 0.83}, "atoms_within_3.6_Å_of_the_guest_xyz": "O -1.53 -0.40 1.52; O -1.34 0.15 -1.75; O 1.82 0.01 -1.25; O 0.88 0.11 2.04; Si -0.60 0.11 2.79; Si 3.00 -0.79 -0.37; O 0.46 1.87 -2.52; Si -2.28 -1.21 -1.86; Si -1.14 1.60 -2.52; O 2.38 -2.19 0.15; Si 1.97 1.38 -2.19; Si -2.72 -1.51 1.18; O -3.00 -1.39 -0.41; O -1.69 2.76 0.94; O 3.27 0.13 0.95; Si 2.50 0.36 2.36; O -1.28 -2.43 -2.14"}, "cell 2": {"from_its_crystal_eV": 2.67, "charge_correction_in_that_eV": 0.53, "film's_bonds_changed": "none", "neighbours_Å": "H 2.06, O 2.15, O 2.17, O 2.22", "guest's_Bader_charge_e": 0.94, "cell's_moment_μB": 4.0, "guest's_Hirshfeld_moment_μB": 3.42, "highest_filled_level": {"over_the_film's_valence_edge_eV": 2.32, "share_on_the_guest": 0.79}, "lowest_empty_level": {"over_the_film's_valence_edge_eV": 4.63, "share_on_the_guest": 0.57}, "atoms_within_3.6_Å_of_the_guest_xyz": "H 0.22 1.61 1.26; O 1.48 -1.16 1.03; O -1.55 0.74 -1.32; O -0.38 -1.42 -1.67; C 1.19 1.48 1.80; H 0.97 2.19 -1.35; Si 2.43 0.17 1.34; Si -1.14 -0.26 -2.58; O -0.31 -2.99 0.37; Si 0.67 -2.52 1.59; H 0.90 1.32 2.85; Si -0.31 -3.03 -1.25; O 3.26 0.55 0.02; Si -2.78 1.73 -0.83; H 2.27 -0.59 -2.49; H 1.66 2.46 1.73; O -2.11 2.73 0.24; O -0.02 0.49 -3.46; H -1.36 -1.82 2.69; H 0.58 3.53 -0.26"}, "cell 3": {"from_its_crystal_eV": 2.14, "charge_correction_in_that_eV": 0.52, "film's_bonds_changed": "none", "neighbours_Å": "O 2.15, O 2.18, O 2.21, O 2.24", "guest's_Bader_charge_e": 0.93, "cell's_moment_μB": 4.0, "guest's_Hirshfeld_moment_μB": 3.46, "highest_filled_level": {"over_the_film's_valence_edge_eV": 2.92, "share_on_the_guest": 0.87}, "atoms_within_3.6_Å_of_the_guest_xyz": "O 1.84 0.41 1.03; O 0.67 -1.47 -1.46; O -1.54 -0.33 -1.55; O -0.35 1.34 1.76; Si -0.82 -1.68 -2.17; Si 1.25 1.45 2.17; H -1.70 2.38 -0.24; O -2.65 0.29 1.45; Si 3.14 0.35 -0.02; H 2.23 1.31 -2.09; Si -1.81 1.17 2.53; Si 2.13 -2.24 -1.31; Si -2.80 0.73 -1.72; O 3.13 -1.16 -0.63; C -2.22 2.40 -1.20; H -0.05 -2.25 2.79"}}}, "+2": {"mean_from_its_crystal_eV": {"r²SCAN": 2.93, "r²SCAN+rVV10": 2.75, "PBEsol": 3.95}, "mean_from_the_free_atom_eV": {"r²SCAN": -1.72, "r²SCAN+rVV10": -2.16, "PBEsol": -2.02, "HSE06": -1.9, "DD-PBE0": -2.66}, "r²SCAN_lowest_sites": {"cell 1": {"from_its_crystal_eV": 2.31, "charge_correction_in_that_eV": 2.15, "film's_bonds_changed": "none", "neighbours_Å": "O 2.14, O 2.14, O 2.19, O 2.23, O 2.24, O 2.34", "guest's_Bader_charge_e": 1.55, "cell's_moment_μB": 3.0, "guest's_Hirshfeld_moment_μB": 2.7, "highest_filled_level": {"over_the_film's_valence_edge_eV": -0.2, "share_on_the_guest": 0.86}, "lowest_empty_level": {"over_the_film's_valence_edge_eV": 2.57, "share_on_the_guest": 0.82}, "atoms_within_3.6_Å_of_the_guest_xyz": "O 1.72 0.56 -1.14; O -1.48 -0.09 1.55; O -0.89 -1.31 -1.52; O 1.70 -1.41 0.35; O 0.78 0.84 1.93; O -1.73 0.98 -1.24; Si 2.80 -0.30 -0.22; Si -2.36 -0.53 -1.52; Si -0.62 0.60 2.81; O 0.24 2.48 -2.03; O -0.10 -3.10 0.95; Si 1.25 -3.00 0.07; O -3.18 -0.97 -0.19; Si 1.78 2.00 -2.02; Si -2.87 -1.01 1.41; O 3.22 0.64 1.03; Si -1.37 2.33 -2.16; Si -0.12 -2.41 -2.53; Si 2.39 1.07 2.38; O 0.96 -3.10 -1.53"}, "cell 2": {"from_its_crystal_eV": 3.36, "charge_correction_in_that_eV": 2.06, "film's_bonds_changed": "none", "neighbours_Å": "H 2.07, O 2.15, O 2.16, O 2.18, O 2.21, O 2.23", "guest's_Bader_charge_e": 1.53, "cell's_moment_μB": 3.0, "guest's_Hirshfeld_moment_μB": 2.65, "highest_filled_level": {"over_the_film's_valence_edge_eV": -0.71, "share_on_the_guest": 0.82}, "lowest_empty_level": {"over_the_film's_valence_edge_eV": 2.11, "share_on_the_guest": 0.78}, "atoms_within_3.6_Å_of_the_guest_xyz": "H -1.78 0.42 0.97; O -1.56 -0.95 -1.13; O 1.90 -0.30 -0.99; O -0.63 1.23 -1.68; O 1.09 -1.73 0.84; O 1.00 1.28 1.53; C -1.73 1.51 1.17; Si -0.13 2.48 1.24; Si 2.54 -1.17 0.29; Si -1.45 0.01 -2.49; O 0.30 3.11 -0.20; Si 0.34 2.60 -1.75; H -2.44 1.98 0.48; Si -2.18 -2.41 -0.53; O -0.81 -3.21 -0.16; Si 0.32 -3.23 1.01; O 3.15 -0.16 1.37; H -2.18 1.57 2.16; O 1.80 2.02 -2.17; Si 2.73 0.71 -2.06; Si 2.64 1.27 1.99; H 0.47 -1.26 -3.30"}, "cell 3": {"from_its_crystal_eV": 3.11, "charge_correction_in_that_eV": 2.12, "film's_bonds_changed": "none", "neighbours_Å": "O 2.08, O 2.08, O 2.10, O 2.16, O 2.47", "guest's_Bader_charge_e": 1.53, "cell's_moment_μB": 3.0, "guest's_Hirshfeld_moment_μB": 2.74, "highest_filled_level": {"over_the_film's_valence_edge_eV": -0.7, "share_on_the_guest": 0.85}, "lowest_empty_level": {"over_the_film's_valence_edge_eV": 1.35, "share_on_the_guest": 0.83}, "atoms_within_3.6_Å_of_the_guest_xyz": "O 1.94 0.52 0.56; O -1.15 0.00 -1.73; O -0.08 1.44 1.54; O 0.77 -1.45 -1.40; O -2.21 0.25 1.08; Si -0.59 -1.44 -2.39; Si 1.56 1.52 1.86; Si -1.58 1.23 2.26; H -1.52 2.63 -0.39; H -1.25 -2.28 1.96; Si -2.51 0.98 -1.96; H 0.39 -2.10 2.64; Si 3.40 0.33 -0.29; Si 2.27 -2.23 -1.54; C -2.00 2.65 -1.37"}}}}, "doubts": ["The cells are too small for a higher charge, which may be stabler."], "run_times": ["the guest's starting places, by geometry alone, 3 runs: 14 to 19 s each on 4 vCPUs (AMD EPYC 9755).", "relaxations with a learned potential, and not DFT, 18 runs (144 atoms): 6 to 55 s each on one shared H100.", "relaxations at each charge, in r²SCAN at the searches' cutoff, in our DFT code, 3 runs (144 atoms): 183 to 235 s each on one H100.", "single points in r²SCAN, then r²SCAN+rVV10, then PBEsol, with the search for lower states, in our DFT code, 12 runs (143 to 144 atoms): 48 to 602 s each on 8 vCPUs (AMD EPYC, AMD EPYC 9755, Intel Xeon).", "single points in HSE06, then DD-PBE0, with the search for lower states, in our DFT code, 3 runs (143 atoms): 13 to 17 s each on one H200.", "single points in HSE06, then DD-PBE0, with the search for lower states, in our DFT code, 9 runs (144 atoms): 30 to 51 s each on one H100.", "relaxations of the film with the guest taken out, in r²SCAN at the searches' cutoff, in our DFT code, 3 runs (143 atoms): 364 to 458 s each on 4 vCPUs (AMD EPYC 9755).", "the free atom in r²SCAN, in our DFT code (1 atoms): 92 s on 8 vCPUs (AMD EPYC).", "the free atom in r²SCAN+rVV10, in our DFT code (1 atoms): 97 s on 8 vCPUs (AMD EPYC).", "the free atom in PBEsol, in our DFT code (1 atoms): 85 s on 8 vCPUs (AMD EPYC).", "the free atom in HSE06, in our DFT code (1 atoms): 114 s on 8 vCPUs (AMD EPYC).", "the free atom in DD-PBE0, in our DFT code (1 atoms): 299 s on 8 vCPUs (AMD EPYC).", "the guest's own crystal, relaxed in r²SCAN, in our DFT code (1 atoms): 15 s on 8 vCPUs (AMD EPYC).", "the guest's own crystal, relaxed in r²SCAN+rVV10, in our DFT code (1 atoms): 14 s on 8 vCPUs (AMD EPYC).", "the guest's own crystal, relaxed in PBEsol, in our DFT code (1 atoms): 9 s on 8 vCPUs (AMD EPYC)."]}